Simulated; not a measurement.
{"formula": "TlHfSe2F", "space_group": "P2_1/m", "property": "electric field gradients and quadrupole couplings", "method": {"name": "r²SCAN+rVV10", "program": "dft", "known_error": "In our tests on 74 crystals, 83 quadrupole couplings of various elements lay typically 10% from the measured ones, and within 25% four times in five, though small ones can be far off."}, "notes": ["The gradients are for atoms at rest. Vzz is the tensor's principal value of largest size. A coupling is the size of eQVzz/h, for the isotope's tabulated quadrupole moment Q (Stone, IAEA, INDC(NDS)-0833, 2021). A site's number counts its element's sites in the structure's order.", "Spin–orbit coupling is left out, which can move the gradients at and beside Tl and Hf. In our tests it moved some heavy elements' by next to nothing, and Bi's in Bi₂Se₃ by over half.", "We haven't compared a gradient at Tl with measurement, so the known error doesn't cover it.", "The remaining notes are on the crystal's structure and ground state.", "The gap in r²SCAN+rVV10 is typically 20 to 30% too narrow, by our tests."], "caution": "Some of these results are doubtful; see the notes after them.", "structure": {"cell": {"a": 7.96, "b": 3.798, "c": 8.732, "beta": 112.5}, "sites": [["Tl", "2e", 0.1862, 0.25, 0.2825], ["Hf", "2e", 0.3312, 0.25, 0.8008], ["Se", "2e", 0.6231, 0.25, 0.3869], ["Se", "2e", 0.7002, 0.25, 0.9897], ["F", "2e", 0.0668, 0.25, 0.692]], "relaxed_in": "r²SCAN+rVV10", "starting_structure": "a calculated one from the Alexandria database"}, "values": {"sites": {"Tl": {"Vzz_1e21_V_per_m2": -5.54, "asymmetry": 0.83}, "Hf": {"Vzz_1e21_V_per_m2": -14.6, "asymmetry": 0.14, "Vzz_axis": "towards a neighbouring F", "isotope": "177Hf", "quadrupole_coupling_size_MHz": 1192, "highest_NQR_line_MHz": 255}, "Se1": {"Vzz_1e21_V_per_m2": -5.04, "asymmetry": 0.35}, "Se2": {"Vzz_1e21_V_per_m2": -3.96, "asymmetry": 0.3}, "F": {"Vzz_1e21_V_per_m2": 3.02, "asymmetry": 0.2}}}, "ground_state": {"method": "r²SCAN+rVV10", "program": "dft", "energy_above_hull_meV_per_atom": 46, "magnetic_order": "none"}, "notes_on_the_results": {"notes": ["Where the asymmetry is near 1, Vzz's sign and axis say little.", "The remaining notes are on the crystal's structure and ground state.", "The crystal's relaxation moved far from the starting structure."]}, "run_times": {"this_property": ["r²SCAN+rVV10 single point with electric field gradients (10 atoms, 168 k-points): 15 s on 16 vCPUs (Intel Xeon)."]}}